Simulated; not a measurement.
{"formula": "Li2YbVF8", "space_group": "I-4", "property": "electric field gradients and quadrupole couplings", "method": {"name": "r²SCAN+U (U = 1 eV on V)", "program": "dft", "known_error": "In our tests on 74 crystals, none a known magnet or with a U, 83 quadrupole couplings lay typically 10% from the measured ones, but small ones can be far off, and in four salts with nearly degenerate d orbitals Fe's Mössbauer splittings were mostly 1.6 to 3 times too large."}, "notes": ["The gradients are for atoms at rest. Vzz is the tensor's principal value of largest size. A coupling is the size of eQVzz/h, for the isotope's tabulated quadrupole moment Q (Stone, IAEA, INDC(NDS)-0833, 2021). A site's number counts its element's sites in the structure's order.", "Spin–orbit coupling is left out, which can move the gradients at and beside Yb. In our tests it moved some heavy elements' by next to nothing, and Bi's in Bi₂Se₃ by over half.", "The gradients are those of the magnetic state, whose order, uneven filling of the orbitals or slight distortion can give a site a gradient or an asymmetry that the structure's symmetry forbids. Where it makes a site's atoms differ, the largest is given. An NQR line leaves out the hyperfine field of that order, which would split it.", "The remaining notes are on the crystal's structure and ground state.", "r²SCAN binds trivalent Yb too weakly, by about 0.6 eV for each Yb atom beyond its usual error, and divalent YbCl₂ by 0.4, in our tests against measurement. It also puts Yb's filled 4f levels too high, which narrows the gap of a compound of divalent Yb or closes it.", "Beside the open 4f shell of trivalent Ce, Eu or Yb, the gap in r²SCAN+U usually opens at the 4f levels, and was 4 to 8 times too narrow in our tests on five oxides.", "With spin–orbit coupling a gap in r²SCAN+U is usually too narrow, so it needn't be nearer the real one than the gap without.", "r²SCAN+U can choose the wrong magnetic order, or give one to a crystal that really has none."], "caution": "The crystal's structure or ground state is in some doubt; see the notes after the results.", "values": {"sites": {"Li1": {"Vzz_1e21_V_per_m2": 0.034, "asymmetry": 0.0, "isotope": "7Li", "quadrupole_coupling_size_MHz": 0.033, "highest_NQR_line_MHz": 0.016}, "Li2": {"Vzz_1e21_V_per_m2": 0.151, "asymmetry": 0.0, "isotope": "7Li", "quadrupole_coupling_size_MHz": 0.146, "highest_NQR_line_MHz": 0.073}, "Yb": {"Vzz_1e21_V_per_m2": null}, "V": {"Vzz_1e21_V_per_m2": 0.37, "asymmetry": 0.0, "Vzz_axis": "along c", "isotope": "51V", "quadrupole_coupling_size_MHz": 0.469, "highest_NQR_line_MHz": 0.1}, "F1": {"Vzz_1e21_V_per_m2": 5.27, "asymmetry": 0.7}, "F2": {"Vzz_1e21_V_per_m2": 6.77, "asymmetry": 0.69}}}, "structure": {"cell": {"a": 4.992, "c": 10.191}, "sites": [["Li", "2a", 0, 0, 0], ["Li", "2c", 0, 0.5, 0.25], ["Yb", "2b", 0, 0, 0.5], ["V", "2d", 0, 0.5, 0.75], ["F", "8g", 0.1732, 0.2744, 0.9069], ["F", "8g", 0.198, 0.7812, 0.3329]], "relaxed_in": "r²SCAN+U (U = 1 eV on V)", "starting_structure": "a calculated one from the Alexandria database"}, "ground_state": {"method": "r²SCAN+U", "program": "dft", "energy_above_hull_meV_per_atom": 49, "magnetic_order": "ferrimagnetic"}, "notes_on_the_results": {"notes": ["In 10²¹ V/m², Vzz comes out as −6.64 (asymmetry 0.00) at Yb. That isn't given as a value, since the f shell may be partly filled, and this calculation can't be relied on for which of its orbitals are filled.", "By Löwdin's projections, V's d orbitals hold 2.99 electrons, and dxy + dx²−y² − (dxz + dyz)/2 − dz² is +0.03, with z along the axis of Vzz. These counts move charge from anions to cations, so they compare only between sites with like neighbours, and to about 0.03 electron. A positive imbalance makes Vzz more positive, but uneven p orbitals, which aren't counted, often outweigh it.", "The remaining notes are on the crystal's structure and ground state.", "The electrons with a U may settle in several states, and this is the lowest that a search found in this cell."]}, "run_times": {"this_property": ["r²SCAN+U single point with electric field gradients (12 atoms, 288 k-points, spin-polarised): 3.7 min on 4 vCPUs (Intel Xeon).", "r²SCAN+U single point (12 atoms, 288 k-points, spin-polarised): 3.9 min on 4 vCPUs (Intel Xeon).", "Together these used 30 vCPU-minutes."]}}